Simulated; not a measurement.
{"material": "amorphous Zr₂Al₂O₇", "defect": "Mn in place of Zr", "method": "These results are calculated by density functional theory, in the hybrid HSE06 unless a key names another functional. The film is modelled by 6 periodic cells, with no surface, which were chosen from 8 for a low energy and a wide gap. First the learned potential PET-MAD-S 1.6 quenched them from the melt at about 60 K/ps, with springs to keep hot anions from pairing. r²SCAN then aged each by keeping whichever of over 100 local disturbances lowered it, and r²SCAN+rVV10 relaxed it to zero stress. Plain r²SCAN then relaxed its atoms once more. Each site is a random Zr atom of a cell. The film only relaxes about the defect, and isn't melted or annealed with it, so an impurity that was there during growth may be bonded otherwise. Our plane-wave PAW DFT code relaxed each charge at fixed volume and spin, first in r²SCAN (500 eV) from distorted starts and from the neighbouring charges' structures, and then in HSE06 (450 eV) from the best of those, at Γ. Spin–orbit coupling and zero-point motion are left out. Charged cells have Kumagai and Oba's correction, and vertical levels that of Gake et al., both in our own code, with the film's dielectric constants from perturbation theory in r²SCAN, at Γ in one to three of its cells.", "known_error": "In our tests, mostly on vacancies, H and main-group guests in oxides and nitrides, a site's thermodynamic level in HSE06 moved by 0.05 eV in VASP at the same structures (root mean square), by 0.2 in a cell four times as large, and by 0.2 with 60% more starts, which moved a mean of six sites by 0.1. Most hardly moved, and a few by 1 eV or more. Those starts moved HSE06's vertical levels by 0.4 eV, and formation energies in both HSE06 and r²SCAN by 0.2, apart from two sites in Si₃N₄. Where we compared them, HSE06's gaps of such cells lay from about 1.5 eV under measured ones (SiO₂ and AlN) to about 1 over (Nb₂O₅), so whether a level near an edge is in a real film's gap isn't settled.", "check_against_measurements": "In HSE06, eleven vertical levels in amorphous oxides were 0.9 eV from measured absorption, photoemission and detrapping energies (root mean square), which misses our bar of 0.6, though an absorption also has the attraction that these leave out. The error in a change was 1.2 eV, against 2.1 for predicting none. HSE06's thermodynamic levels in two silicate glasses failed against redox potentials in melts: under 80% of pairs were in order, and changes were worse than predicting none. A melt compensates each charge and these cells don't, and the errors follow the defect's charge, by about 1 eV for each unit.", "definitions": "A level is the Fermi level at which two relaxed charges are equal in energy, whatever barrier lies between them. A vertical level keeps the atoms of its first charge, and has no attraction between electron and hole. Each method's edges are its own highest filled and lowest empty levels of the same cell with nothing added. They can be tail states, and they and the film's own traps can lie on the miscoordinated atoms that a fast quench leaves. U is the level at which a charge gains an electron less that at which it loses one. It is given only at sites where every carrier is on or beside the defect, and the spin on the Mn changes in both steps with no bond between anions made or broken, so its mean needn't be the difference of the mean levels. A carrier counts as spread if under about half of it lies in a sphere of 15 atoms' volume. So small a cell can't hold a shallow, hydrogen-like state. A state with no unpaired electron is spin-restricted. Each method has its own state of each charge, which is the lowest that it found, except that one with a spread carrier has to be 0.7 eV lower to count, and one with a carrier trapped elsewhere 0.5 eV. Charges that weren't tried can be lower, as the film itself can trap further carriers. A bond is any contact within 0.45 Å of the covalent radii's sum that no third atom bridges at over 80°. Formation energies have the Fermi level at the method's own valence edge, and exchange atoms with δ-Mn and ω-Zr. They leave out what the glass itself gained, where undoing the defect shows a gain. If the Mn held all the change, its formal valence would be the charge plus 4. An atom's spin or share is that in its Voronoi cell.", "charges_tried": ["+1", "0", "−1", "−2"], "site": "5 of 6", "place_angstrom": [0.68, 9.19, 1.63], "bonds_of_the_Zr_that_was_there_in_r2scan": "O at 1.93, O at 2.12, O at 2.13, O at 2.18, O at 2.18, O at 2.29, O at 2.42 Å", "the_host_cells_atoms_by_number_of_bonds_in_r2scan": {"Al": {"4": 6, "5": 8, "6": 6}, "O": {"2": 1, "3": 45, "4": 22, "5": 2}, "Zr": {"5": 1, "6": 5, "7": 12, "8": 2}}, "structure_before_relaxing_made_from_the_r2scan_host": {"lattice_angstrom": [[10.869, -0.009, 0.049], [-0.009, 10.993, -0.006], [0.049, -0.006, 10.431]], "positions_angstrom": {"Al1": [4.54, 2.2, 2.85], "Al2": [7.23, 6.58, 1.4], "Al3": [8.77, 4.85, 7.53], "Al4": [7.01, 7.08, 8.87], "Al5": [2.07, 6.8, 0.19], "Al6": [7.71, 7.57, 6.02], "Al7": [2.4, 2.73, 5.15], "Al8": [10.61, 6.17, 1.85], "Al9": [3.78, 3.19, 8.09], "Al10": [0.81, 1.35, 6.95], "Al11": [2.2, 9.69, 9.17], "Al12": [6.32, 4.21, 2.94], "Al13": [1.89, 7.08, 7.37], "Al14": [0.9, 4.27, 7.18], "Al15": [6.48, 4.08, 9.86], "Al16": [10.73, 0.27, 9.33], "Al17": [2.63, 1.6, 0.32], "Al18": [9.0, 5.16, 4.29], "Al19": [6.86, 0.26, 3.56], "Al20": [4.09, 6.06, 8.89], "O21": [10.3, 10.08, 3.22], "O22": [1.22, 5.75, 6.29], "O23": [7.69, 0.36, 1.95], "O24": [5.91, 7.18, 5.48], "O25": [10.47, 1.78, 8.33], "O26": [1.42, 1.98, 3.73], "O27": [4.53, 3.98, 2.56], "O28": [4.63, 10.39, 7.67], "O29": [9.18, 8.86, 5.87], "O30": [0.25, 7.78, 7.9], "O31": [10.21, 2.39, 2.43], "O32": [8.55, 1.32, 4.14], "O33": [1.42, 8.1, 5.55], "O34": [4.32, 8.1, 2.23], "O35": [5.29, 10.44, 3.0], "O36": [7.63, 3.9, 8.44], "O37": [5.32, 7.36, 8.68], "O38": [1.88, 6.07, 2.02], "O39": [0.51, 9.73, 10.02], "O40": [10.82, 4.63, 1.04], "O41": [3.54, 6.63, 4.18], "O42": [6.42, 0.64, 5.35], "O43": [9.19, 2.91, 10.43], "O44": [3.74, 6.48, 6.97], "O45": [0.26, 7.19, 0.34], "O46": [8.87, 6.48, 2.0], "O47": [2.47, 8.55, 0.35], "O48": [7.41, 9.53, 4.18], "O49": [6.85, 8.86, 7.02], "O50": [2.08, 10.28, 2.38], "O51": [0.95, 1.31, 10.34], "O52": [6.52, 2.17, 9.91], "O53": [3.2, 10.86, 10.04], "O54": [3.78, 2.18, 9.52], "O55": [10.35, 4.6, 8.26], "O56": [3.42, 3.81, 6.41], "O57": [3.84, 1.22, 1.6], "O58": [3.95, 1.98, 4.45], "O59": [6.32, 2.14, 3.16], "O60": [8.75, 4.31, 5.85], "O61": [2.49, 1.23, 6.31], "O62": [0.74, 2.95, 6.05], "O63": [5.01, 1.94, 7.36], "O64": [8.09, 3.92, 3.42], "O65": [10.67, 5.2, 3.64], "O66": [2.02, 3.2, 0.94], "O67": [2.32, 4.39, 4.16], "O68": [6.96, 5.92, 10.2], "O69": [0.12, 7.64, 2.97], "O70": [9.61, 9.98, 8.11], "O71": [7.2, 0.06, 8.56], "O72": [9.12, 0.4, 10.19], "O73": [4.91, 4.48, 8.81], "O74": [3.83, 6.16, 0.27], "O75": [8.26, 1.65, 6.8], "O76": [1.89, 3.52, 8.45], "O77": [9.44, 9.06, 1.13], "O78": [2.25, 6.23, 8.94], "O79": [1.17, 10.76, 7.96], "O80": [8.04, 6.51, 7.5], "O81": [5.61, 10.26, 0.19], "O82": [6.89, 3.91, 1.23], "O83": [6.0, 4.2, 4.88], "O84": [10.73, 0.31, 5.83], "O85": [6.07, 6.02, 2.65], "O86": [2.76, 8.61, 7.89], "O87": [4.41, 9.47, 5.24], "O88": [7.09, 8.33, 1.95], "O89": [8.47, 6.82, 4.56], "O90": [7.97, 8.31, 9.63], "Zr91": [5.14, 0.71, 9.17], "Zr92": [10.55, 0.92, 3.88], "Zr93": [4.37, 0.57, 5.95], "Zr94": [3.9, 10.02, 1.46], "Zr95": [7.96, 10.5, 6.7], "Zr96": [8.28, 1.89, 8.83], "Zr97": [4.37, 5.26, 5.45], "Zr98": [0.15, 9.37, 6.51], "Zr99": [9.99, 8.29, 9.5], "Zr100": [1.05, 3.66, 2.59], "Zr101": [7.61, 10.09, 0.36], "Zr102": [0.35, 3.29, 9.92], "Zr103": [8.88, 8.44, 3.13], "Zr104": [4.71, 8.46, 6.99], "Zr105": [7.42, 2.65, 5.23], "Zr106": [8.27, 2.4, 1.75], "Zr107": [3.98, 5.94, 2.19], "Zr108": [5.53, 8.5, 3.76], "Zr109": [1.43, 6.46, 4.34], "Mn110": [0.68, 9.19, 1.63]}}, "gap_in_hse06_ev": 4.98, "gap_in_r2scan_ev": 3.8, "levels": [{"charges": "+1/0", "above_valence_edge_in_hse06_ev": 1.07, "below_conduction_edge_in_hse06_ev": 3.9, "above_valence_edge_in_r2scan_ev": 0.38, "notes_on_hse06": ["Here the spin changes on the atoms beside the Mn, and hardly on the Mn itself."]}, {"charges": "0/−1", "above_valence_edge_in_hse06_ev": 1.05, "below_conduction_edge_in_hse06_ev": 3.93, "above_valence_edge_in_r2scan_ev": 0.84}, {"charges": "−1/−2", "above_valence_edge_in_hse06_ev": 3.19, "below_conduction_edge_in_hse06_ev": 1.79, "above_valence_edge_in_r2scan_ev": 2.77}, {"charges": "+1/−1", "above_valence_edge_in_hse06_ev": 1.06, "below_conduction_edge_in_hse06_ev": 3.91, "above_valence_edge_in_r2scan_ev": 0.61}], "vertical_levels": [{"from_charge": "+1", "to_charge": "0", "above_valence_edge_in_hse06_ev": 2.82, "below_conduction_edge_in_hse06_ev": 2.16}, {"from_charge": "0", "to_charge": "+1", "above_valence_edge_in_hse06_ev": -0.28, "below_conduction_edge_in_hse06_ev": 5.25, "notes_on_hse06": ["Here it lies within the valence band."]}, {"from_charge": "0", "to_charge": "−1", "above_valence_edge_in_hse06_ev": 3.22, "below_conduction_edge_in_hse06_ev": 1.76}, {"from_charge": "−1", "to_charge": "0", "above_valence_edge_in_hse06_ev": -0.07, "below_conduction_edge_in_hse06_ev": 5.05, "notes_on_hse06": ["Here it lies within the valence band."]}, {"from_charge": "−1", "to_charge": "−2", "above_valence_edge_in_hse06_ev": 4.84, "below_conduction_edge_in_hse06_ev": 0.14}, {"from_charge": "−2", "to_charge": "−1", "above_valence_edge_in_hse06_ev": 1.54, "below_conduction_edge_in_hse06_ev": 3.44}], "u_by_charge_in_hse06_ev": {"−1": 2.14}, "states_in_hse06": [{"charge": "+1", "unpaired_electrons": 2, "carriers": "on or beside the defect", "lowest_of_the_charges_tried_at_fermi_levels": "below 1.06 eV", "formation_energy_in_r2scan_ev": 5.4, "correction_included_in_hse06_ev": -0.02, "bonds_of_the_added_Mn": "O at 1.76, O at 1.82, O at 1.85, O at 1.93, O at 1.93, O at 2.01 Å", "atoms_with_most_spin": [{"atom": "Mn110", "spin": 2.8}, {"atom": "O50", "spin": -0.44, "from_the_added_atom_angstrom": 1.8, "bonds": "Mn at 1.76, Zr at 2.11 Å"}, {"atom": "O47", "spin": -0.43, "from_the_added_atom_angstrom": 2.9, "bonds": "Al at 1.82, Al at 1.88, Zr at 2.26 Å"}], "other_minima": [{"uncorrected_energy_over_this_in_hse06_ev": 0.1, "unpaired_electrons": 4}], "unpaired_electrons_tried_in_either_method": [0, 2, 4], "starts": {"HSE06": 2, "r²SCAN": 19}, "largest_force_ev_per_angstrom": 0.019, "relaxed_positions_of_atoms_that_moved_over_0.15_angstrom": {"Al6": [7.37, 7.19, 6.07], "Al16": [10.88, 0.38, 9.54], "O21": [10.64, 10.34, 2.78], "O24": [5.73, 7.01, 5.45], "O29": [9.5, 9.3, 5.17], "O31": [10.2, 2.54, 2.54], "O36": [7.72, 3.78, 8.47], "O39": [0.59, 9.8, 10.23], "O43": [9.26, 2.55, 10.48], "O45": [0.31, 7.4, 0.44], "O46": [8.85, 6.38, 2.25], "O47": [2.78, 8.53, 0.04], "O49": [6.9, 8.75, 6.78], "O50": [2.04, 9.33, 1.89], "O51": [1.0, 1.43, 10.46], "O54": [3.92, 2.25, 9.64], "O57": [3.64, 1.1, 1.74], "O69": [0.06, 7.78, 2.98], "O70": [9.4, 9.72, 7.65], "O71": [7.12, 0.11, 8.24], "O72": [9.18, -0.15, 9.92], "O75": [8.36, 1.65, 6.67], "O77": [9.38, 8.91, 1.26], "O79": [1.05, 10.73, 8.07], "O80": [7.92, 6.35, 7.54], "O84": [10.92, 0.39, 5.77], "O89": [8.42, 6.88, 4.7], "Zr94": [3.97, 9.97, 1.32], "Zr95": [7.9, 10.45, 6.36], "Zr96": [8.29, 1.72, 8.72], "Zr99": [9.94, 8.65, 9.37], "Zr101": [7.57, 9.9, 0.54], "Zr103": [8.91, 8.47, 3.33], "Mn110": [0.33, 9.06, 1.57]}}, {"charge": "0", "unpaired_electrons": 3, "carriers": "on or beside the defect", "formation_energy_in_r2scan_ev": 5.78, "bonds_of_the_added_Mn": "O at 1.75, O at 1.85, O at 1.92, O at 1.93, O at 1.95, O at 2.08 Å", "atoms_with_most_spin": [{"atom": "Mn110", "spin": 2.8}, {"atom": "O50", "spin": 0.15, "from_the_added_atom_angstrom": 1.8, "bonds": "Mn at 1.75, Zr at 2.01 Å"}], "other_minima": [{"uncorrected_energy_over_this_in_hse06_ev": 0.08, "unpaired_electrons": 3}], "unpaired_electrons_tried_in_either_method": [1, 3], "starts": {"HSE06": 2, "r²SCAN": 13}, "largest_force_ev_per_angstrom": 0.045, "relaxed_positions_of_atoms_that_moved_over_0.15_angstrom": {"Al5": [2.13, 6.95, 0.14], "Al6": [7.39, 7.21, 6.07], "Al16": [10.89, 0.39, 9.57], "O21": [10.42, 10.27, 2.88], "O24": [5.74, 7.02, 5.45], "O29": [9.47, 9.27, 5.26], "O30": [0.26, 7.9, 7.98], "O31": [10.21, 2.52, 2.54], "O36": [7.74, 3.78, 8.48], "O39": [0.62, 9.83, 10.28], "O43": [9.25, 2.58, 10.5], "O45": [0.38, 7.42, 0.46], "O46": [8.87, 6.39, 2.25], "O47": [2.85, 8.54, -0.04], "O49": [6.91, 8.75, 6.81], "O50": [1.97, 9.66, 2.19], "O51": [0.99, 1.46, 10.48], "O54": [3.94, 2.27, 9.67], "O57": [3.65, 1.12, 1.74], "O70": [9.41, 9.74, 7.71], "O71": [7.13, 0.09, 8.29], "O72": [9.19, -0.12, 9.96], "O77": [9.41, 8.88, 1.23], "O79": [1.05, 10.74, 8.09], "O80": [7.93, 6.35, 7.54], "O84": [10.91, 0.39, 5.79], "O86": [2.73, 8.69, 7.73], "O89": [8.43, 6.89, 4.7], "Zr94": [3.78, 9.93, 1.35], "Zr95": [7.92, 10.43, 6.4], "Zr96": [8.3, 1.71, 8.75], "Zr99": [9.97, 8.65, 9.46], "Zr101": [7.53, 9.91, 0.53], "Zr103": [8.93, 8.51, 3.32], "Mn110": [0.39, 9.12, 1.65]}}, {"charge": "−1", "unpaired_electrons": 4, "carriers": "on or beside the defect", "lowest_of_the_charges_tried_at_fermi_levels": "above 1.06 eV and below 3.19 eV", "formation_energy_in_r2scan_ev": 6.63, "correction_included_in_hse06_ev": 0.22, "bonds_of_the_added_Mn": "O at 1.77, O at 1.92, O at 1.93, O at 1.98, O at 2.38 Å", "atoms_with_most_spin": [{"atom": "Mn110", "spin": 3.72}], "unpaired_electrons_tried_in_either_method": [0, 2, 4], "starts": {"HSE06": 1, "r²SCAN": 17}, "largest_force_ev_per_angstrom": 0.02, "relaxed_positions_of_atoms_that_moved_over_0.15_angstrom": {"O24": [5.98, 7.33, 5.4], "O45": [0.3, 7.08, 0.22], "O47": [2.73, 8.52, 0.07], "O50": [1.97, 10.17, 2.17], "O86": [2.8, 8.65, 7.75], "Zr97": [4.18, 5.12, 5.38], "Mn110": [0.38, 9.59, 1.64]}}, {"charge": "−2", "unpaired_electrons": 5, "carriers": "on or beside the defect", "lowest_of_the_charges_tried_at_fermi_levels": "above 3.19 eV", "formation_energy_in_r2scan_ev": 9.4, "correction_included_in_hse06_ev": 0.69, "bonds_of_the_added_Mn": "O at 1.92, O at 2.16, O at 2.17, O at 2.23, O at 2.24 Å", "atoms_with_most_spin": [{"atom": "Mn110", "spin": 4.59}], "unpaired_electrons_tried_in_either_method": [1, 3, 5], "starts": {"HSE06": 1, "r²SCAN": 12}, "largest_force_ev_per_angstrom": 0.017, "relaxed_positions_of_atoms_that_moved_over_0.15_angstrom": {"O24": [5.95, 7.3, 5.4], "O45": [0.27, 7.06, 0.24], "O47": [2.63, 8.52, 0.16], "O50": [2.21, 10.22, 2.45], "Zr97": [4.21, 5.15, 5.38], "Mn110": [0.65, 9.35, 1.73]}}]}